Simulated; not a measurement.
{"formula": "YCuSe2", "space_group": "P2/m", "property": "point defect", "of": {"defect": "interstitial Se"}, "method": {"name": "HSE06 supercell at one k-point, with the atoms held where r²SCAN left them after a search in PBEsol, and corrected for its size", "program": "VASP 6.6.1, with our DFT code for the band gap and the permittivities, and pydefect 0.10.1 for the correction"}, "notes": ["Charges from 0 to −2 were calculated, in a supercell of 48 atoms whose images lie 9.5 Å apart. There, at one mean-value k-point, away from Γ, VASP relaxed nine defect structures with PBEsol, and then, with r²SCAN, the best at each charge that the defect held. A relaxation stops, often at its first step in the second functional, once it is predicted to gain under 4 meV more in the first or 8 meV in the second, and that gain is counted. One that runs out of steps may have up to 50 meV left. The size correction (after Kumagai and Oba) uses a static permittivity of 11.6 to 17.1 by axis.", "Only its likeliest places were calculated, so a lower one may have been missed. Only the nearest neighbours are listed, so longer bonds may be left out.", "The remaining notes are on the crystal's structure and ground state.", "r²SCAN puts Cu's and Ag's filled d levels too high, so such a compound's gap is typically 0.6 to 1.1 eV too narrow, and can close."], "caution": "Some of these results are doubtful; see the notes after them.", "structure": {"cell": {"a": 6.448, "b": 4.07, "c": 7.048, "beta": 91.22}, "sites": [["Y", "1a", 0, 0, 0], ["Y", "1f", 0, 0.5, 0.5], ["Cu", "2m", 0.3663, 0, 0.3397], ["Se", "2m", 0.2532, 0, 0.6718], ["Se", "2n", 0.2557, 0.5, 0.1711]], "relaxed_in": "r²SCAN", "starting_structure": "a calculated one from the Alexandria database"}, "values": {"host_band_gap_eV": 1.61, "stable_charges": [0], "further_charges_may_be_stable": true, "transition_levels": []}, "ground_state": {"method": "r²SCAN", "program": "our DFT code", "energy_above_hull_meV_per_atom": 7, "magnetic_order": "none"}, "notes_on_the_results": {"notes": ["VASP then ran HSE06 on two of the defect's structures and on the perfect cell, with the atoms held. Those are the states that were stable in r²SCAN or might become so, and the hybrid hasn't tested any other charge. The valence-band top is the perfect cell's highest level, moved by r²SCAN's step from its k-point to the true top, and the gap of 1.6 eV is HSE06's by our DFT code.", "The defect is neutral at every Fermi level, with no level found in the gap. No positive state was found to be stable in the gap. No negative state was found to be stable in the gap (though the crossing (0/−2) lies only 0.08 eV inside the conduction band).", "Counting from the valence-band top, the study from r²SCAN's energies, in the same gap, has no level in the gap.", "At a charge of 0, it has 2 Se at 2.38 to 2.88 Å, 1 Y at 2.71 Å and 1 Cu at 2.75 Å, and one Se atom has moved 1.1 Å away from it.", "No run was made at a positive charge, since the search stops where PBEsol shows no level of the defect's own for more holes, so such a state isn't ruled out.", "Another form of this crystal is 4 meV per atom lower, so this one may be unstable to a distortion that this supercell can't hold."], "on_the_method": {"known_error": "This sort of defect wasn't checked systematically, but donors' levels deeper than 0.1 eV were 0.3 eV from measured ones on average, and anion vacancies' 0.5 eV."}}, "run_times": {"this_property": ["Our DFT code, r²SCAN single point (8 atoms, 48 k-points): 9 s on 4 vCPUs (Intel Xeon).", "Our DFT code, HSE06 single point with band energies (8 atoms, 105 k-points, bands at 3 k-points): 3.4 min on 16 vCPUs (Intel Xeon).", "Our DFT code, r²SCAN single point with band energies (8 atoms, 96 k-points, bands at 4 k-points): 24 s on 4 vCPUs (Intel Xeon).", "Our DFT code, r²SCAN DFPT Γ-point phonons, permittivity and Born charges with their ground state (8 atoms, 128 k-points, 432-point k-mesh for the density and further k-points of its own for the field's response): 4.1 min on 16 vCPUs (Intel Xeon).", "pydefect, finite-size charge corrections, 10 runs: 2 to 6 s each on 4 vCPUs (AMD EPYC), summing to 30 s.", "Its runs, timed or not, include those on the perfect crystal, and the semilocal search for the defect's structures."]}}